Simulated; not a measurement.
{"formula": "TiCl2", "space_group": "P-3m1", "property": "magnetic ordering temperature, exchange couplings and magnons", "method": {"name": "r²SCAN+U+rVV10 (U = 1.4 eV on Ti) fit to collinear orders' energies, with a classical Monte Carlo", "program": "The DFT code and UppASD 6.0.2", "known_error": "On oxides and fluorides with a U it was mostly too low, and came within a quarter of the measured ordering temperature for 7 of 9 in our first test but only 1 of 11 in a second, where it gave 0.1 to 2 times the measured one, and it was far too high for a ferromagnetic iodide."}, "notes": ["These values belong to the calculated collinear order, which may well not be the real one, and another order would have others.", "The couplings are from the energies of collinear orders, with the relaxed crystal held. 16 runs were made, in cells of up to 12 atoms. The k-meshes have 32 to 72 points. The order's distortion, which is averaged out of the structure, is left out of these runs too. It lowers the calculated order, so the model can understate that order's stability and its ordering temperature.", "The Curie–Weiss temperature is much rougher than an ordering temperature, and can have the wrong sign where couplings compete.", "A coupling's neighbours are the number of such pairs that an atom of its first site has, on average.", "With the same couplings, quantum spins S would have mean-field and Curie–Weiss temperatures (S + 1)/S times as large as these classical ones.", "With a U the couplings and magnons may still be too strong. Classical spins order too low, which can hide that in the temperature.", "The remaining notes are on the crystal's structure and ground state.", "In our tests on five chlorides and bromides, the gap in r²SCAN with a U was up to 1.5 eV too narrow.", "r²SCAN+U+rVV10 can choose the wrong magnetic order, or give one to a crystal that really has none."], "caution": "Some of these results are doubtful; see the notes after them.", "values": {"neel_temperature_K": 19, "mean_field_temperature_K": 70, "curie_weiss_temperature_K": -178, "model_keeps_the_order": null, "magnon_bandwidth_meV": null, "mean_spins_with_what_they_induce_μB": {"Ti": 2.0}, "chief_couplings": [{"pair": "Ti–Ti", "distance_Å": 3.71, "neighbours": 6, "spins": "67% opposed", "J_meV": -7.24}, {"pair": "Ti–Ti", "distance_Å": 6.42, "neighbours": 6, "spins": "67% opposed", "J_meV": -0.77}, {"pair": "Ti–Ti", "distance_Å": 6.88, "neighbours": 12, "spins": "67% opposed", "J_meV": 0.01}, {"pair": "Ti–Ti", "distance_Å": 7.41, "neighbours": 6, "spins": "parallel", "J_meV": 0.34}]}, "measured": ["Measured: Néel temperature 103.15 K.", "Measured: Néel temperature 85 K.", "Measured: Néel temperature 100 K (approximate)."], "structure": {"cell": {"a": 3.705, "c": 5.792}, "sites": [["Ti", "1a", 0, 0, 0], ["Cl", "2d", "1/3", "2/3", 0.2416]], "relaxed_in": "r²SCAN+U+rVV10 (U = 1.4 eV on Ti)", "starting_structure": "a calculated one from the Materials Project"}, "ground_state": {"method": "r²SCAN+U+rVV10", "program": "dft", "energy_above_hull_meV_per_atom": 0, "magnetic_order": "antiferromagnetic", "kind_of_order_is_decided_in_this_method": false}, "notes_on_the_results": {"notes": ["They are fitted to E = −Σ J e·e over pairs of unit vectors, so a positive J favours parallel spins. There are 5 couplings, out to 7.4 Å, which take in those of longer bonds. Of the couplings, 1 is too small to tell from none, and taken as none. The fit misses the energies by 0.02 meV per spin, where those energies span 32 meV per spin.", "All of one atom's couplings add up to: Ti +18.0 meV. In such a sum each counts as positive where it favours this order. In the model, parallel spins lie 32 meV per spin above this order, with the structure held.", "Cooled in UppASD, the model ends in another collinear order, 0.03 meV per spin below this order. That gain is 0.4% of the cooled state's energy. In that state the Ti–Ti pairs at 6.88 Å that are opposed in this order have a mean cosine of +1.00, and the Ti–Ti pairs at 6.88 Å that are parallel in this order have a mean cosine of −1.00. The gain is under twice what the fit misses its own energies by, so it doesn't show which state is really lower.", "In a classical Monte Carlo (UppASD) the cooled state orders at 19 K, against 70 K in mean field. That state isn't the collinear order that was calculated, but is nearly level with it and has no net moment either, so its temperatures are taken for the crystal's. In one direction its order has next to no stiffness, since its layers or chains are hardly coupled or since couplings cancel, and a lone layer or chain of such spins never quite orders. So the Monte Carlo's figure is only an estimate: the temperature at which the order spreads across the finite sample that was simulated, or across one of its layers. Whether and where the real crystal orders would depend on its anisotropy and on quantum fluctuations, which are left out. Couplings that oppose this order cancel 47% of those that favour it. The Monte Carlo's figure is sensitive to errors in that share.", "The remaining notes are on the crystal's structure and ground state.", "The crystal's relaxation moved far from the starting structure.", "The lowest calculated mixture of competing phases rests on the fitted energy of Ti, with which that metal's compounds are usually off by 0.1 eV for each of its atoms, and seldom by over 0.3. Alloys and other metal-rich compounds of Ti are left out in r²SCAN+U+rVV10, and one of them might lower the mixture.", "The magnetic order is undecided, since the states that were compared may fill their orbitals differently.", "In its magnetic order, a distortion strains the crystal by up to 0.6%, which is averaged out in the structure that is given."]}, "run_times": {"this_property": ["r²SCAN+U+rVV10 single point, 16 runs (spin-polarised): from 8 s (6 atoms, 72 k-points) to 16 s (12 atoms, 36 k-points) on 4 vCPUs (AMD EPYC), summing to 3.4 min.", "UppASD, classical Heisenberg Monte Carlo temperature scan with the model's ground state (2 spins and 30 couplings per cell, supercells of some thousands of spins): 45 s on 16 vCPUs (Intel Xeon).", "Together these used 25 vCPU-minutes."]}}